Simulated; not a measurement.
{"formula": "TiV3Sb2(PO4)6", "space_group": "P1", "property": "magnetic ground state among collinear orders", "method": {"name": "r²SCAN+U (U = 1.4 eV on Ti and 1 eV on V)", "program": "dft", "known_error": "On oxides and halides with a U in our tests, it told rightly whether a magnet has a net moment or is an antiferromagnet in 158 of 184, missed measured ordered moments by 0.3 μB on average, and gave an order to 10 of 11 that really have none. Its competing phases and elements may have used any of our builds. Put on one zero, their energies agreed within 0.13 meV per atom in nine of ten, but about one magnetic run in fifty ended in another state."}, "notes": ["The moments are spins alone, and a site's is that within a sphere whose radius is about 0.4 of its atom's shortest bond.", "A label such as V1 counts that element's sites, in the structure's order.", "The values with spin–orbit coupling rest on a further run, with no atom moved and the spins started along c. All the others leave it out.", "In our tests on oxides, the gap in r²SCAN with a U missed measured ones by 0.5 eV on average, and was about as often too wide as too narrow.", "With a U, an order of the d orbitals can distort a crystal far more than it really does."], "caution": "Some of these results are doubtful; see the notes after them.", "structure": {"cell": {"a": 8.605, "b": 8.61, "c": 8.912, "alpha": 61.23, "beta": 61.24, "gamma": 60.05}, "sites": [["Ti", "1a", 0, 0, 0], ["V", "1a", 0.2063, 0.2059, 0.3886], ["V", "1a", 0.5009, 0.5003, 0.5005], ["V", "1a", 0.7045, 0.704, 0.8874], ["Sb", "1a", 0.3435, 0.337, 0.9831], ["Sb", "1a", 0.8431, 0.8416, 0.4819], ["P", "1a", 0.1047, 0.8152, 0.6873], ["P", "1a", 0.3201, 0.6036, 0.1841], ["P", "1a", 0.3984, 0.1063, 0.6815], ["P", "1a", 0.6013, 0.8933, 0.1873], ["P", "1a", 0.8175, 0.3991, 0.6787], ["P", "1a", 0.8971, 0.3203, 0.1814], ["O", "1a", 0.0482, 0.8491, 0.8616], ["O", "1a", 0.0916, 0.3001, 0.1835], ["O", "1a", 0.1323, 0.7648, 0.1796], ["O", "1a", 0.1358, 0.9793, 0.5181], ["O", "1a", 0.2464, 0.0539, 0.8533], ["O", "1a", 0.2664, 0.627, 0.6849], ["O", "1a", 0.3029, 0.4282, 0.1822], ["O", "1a", 0.3531, 0.548, 0.3575], ["O", "1a", 0.3721, 0.1412, 0.5094], ["O", "1a", 0.4255, 0.0879, 0.192], ["O", "1a", 0.4298, 0.2697, 0.6733], ["O", "1a", 0.4822, 0.6406, 0.0109], ["O", "1a", 0.5438, 0.7414, 0.3585], ["O", "1a", 0.5918, 0.9297, 0.684], ["O", "1a", 0.6309, 0.4329, 0.669], ["O", "1a", 0.634, 0.8734, 0.0138], ["O", "1a", 0.7457, 0.3475, 0.3549], ["O", "1a", 0.764, 0.9197, 0.1868], ["O", "1a", 0.7998, 0.5935, 0.6781], ["O", "1a", 0.8451, 0.2496, 0.8535], ["O", "1a", 0.8697, 0.4845, 0.0107], ["O", "1a", 0.9279, 0.7942, 0.6909], ["O", "1a", 0.9319, 0.1353, 0.1673], ["O", "1a", 0.9829, 0.3705, 0.5081]], "relaxed_in": "r²SCAN+U (U = 1.4 eV on Ti and 1 eV on V)", "starting_structure": "a calculated one from the Materials Project"}, "values": {"magnetic_order": "ferromagnetic", "kind_of_order_is_decided_in_this_method": false, "net_moment_μB_per_formula_unit": 7.0, "magnetisation_T": 0.17, "site_moments_μB": {"Ti": 0.7, "V1": 1.5, "V2": 1.54, "V3": 1.49}, "with_spin_orbit": {"sizes_of_spin_moments_μB": {"Ti": 0.7, "V": 1.51}, "net_spin_moment_μB_per_formula_unit": 7.0}, "without_it_on_the_same_k_points": {"sizes_of_spin_moments_μB": {"Ti": 0.7, "V": 1.51}, "net_spin_moment_μB_per_formula_unit": 7.0}, "list_of_orders": [{"order": "spins opposed in none of the Ti–V1 pairs at 4.53 Å, all of the V2–V3 pairs at 4.54 Å and 1/3 of the Ti–V3 pairs at 5.04 Å", "energy_meV_per_magnetic_atom": -0.3}, {"order": "spins opposed in none of the Ti–V1 pairs at 4.53 Å, all of the V2–V3 pairs at 4.54 Å and none of the Ti–V3 pairs at 5.04 Å", "energy_meV_per_magnetic_atom": -0.2}, {"order": "spins opposed in none of the Ti–V1 pairs at 4.53 Å, all of the V2–V3 pairs at 4.54 Å and 2/3 of the Ti–V3 pairs at 5.04 Å", "energy_meV_per_magnetic_atom": 0.0}, {"order": "parallel spins", "energy_meV_per_magnetic_atom": 0}, {"order": "spins opposed in all of the Ti–V1 pairs at 4.53 Å, all of the V2–V3 pairs at 4.54 Å and 1/3 of the Ti–V3 pairs at 5.04 Å", "energy_meV_per_magnetic_atom": 0.0}, {"order": "Ti opposed to V (spins opposed in all of the Ti–V1 pairs at 4.53 Å, none of the V2–V3 pairs at 4.54 Å and all of the Ti–V3 pairs at 5.04 Å)", "energy_meV_per_magnetic_atom": 1.6}]}, "ground_state": {"method": "r²SCAN+U", "program": "dft", "energy_above_hull_meV_per_atom": 62}, "notes_on_the_results": {"notes": ["By their coarse meshes of k-points, the list's energies can be several meV off.", "The crystal's relaxation began in space group R3 with 36 atoms in the primitive cell, and didn't keep that symmetry.", "The magnetic order is undecided, since the lowest states are too close to rank with confidence. One of them has opposed spins and no net moment, and the values are for another.", "No state is clearly lower than this one, of those found from 33 collinear starts. The list's distances and energies, per Ti or V atom, are from rougher runs with fewer k-points, on the structure relaxed from parallel spins. With the two compared states relaxed and with the full k-points, the lowest of them lies 0.2 meV per Ti or V atom below this state, which is too little to count. The gap depends on the order: in r²SCAN+U and on the same k-points, another state, with opposed spins and no net moment, has a gap that is 0.05 eV wider. The list leaves out further states, from +0.2 up.", "The electrons with a U may settle in several states, and this is the lowest that a search found in this cell. The orbitals with a U have less symmetry than the starting structure, and the atoms were free to follow. A run that starts from free atoms' orbitals, with high parallel spins, ends instead in a metal. Before DFT's relaxation, which may have begun from a structure that a learned potential had relaxed, that lies 12 meV per atom above the lowest state that a search of the orbitals finds."]}}